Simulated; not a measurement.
{"material": "amorphous Mg₀.₉Nb₀.₁O₁.₁₅ on Si₃Ge", "family": "amorphous insulators on silicon, germanium and other cubic channels", "design": {"channel": "Si3Ge", "host": "Mg", "guest": "Nb", "share": 0.1, "nitrogen": 0}, "what": "one periodic stack of amorphous Mg₀.₉Nb₀.₁O₁.₁₅ and Si₃Ge(001), with two interfaces", "formula": "Mg59Nb6Ge24O90Si64", "method": "A stack is periodic, with two abrupt interfaces on Si₃Ge(001), and has no native oxide, interlayer, hydrogen or fixed charge. The insulator has just enough extra anions to take the electrons of the faces' cut bonds. The channel is an unstrained, ordered cell of eight atoms, and not a random alloy. The insulator was melted and quenched between the faces by the learned potential PET-MAD, with every mass set to 25 u, under restraints that keep the channel whole, its back bonds free of anions, the anions apart and the film unpolarised. Then r²SCAN relaxed it for up to about eight steps at one k-point, with the channel's inner planes held, and lined up the two sides by the potentials at their atoms. The insulator's edges are medians over 6 cells of the glass alone, which PET-MAD quenched and r²SCAN relaxed. They are from PBE0 with 1/ε∞ of exact exchange, in one snapshot of PET-MAD's zero-point and 300 K vibrations. The channel's edges are HSE06's at r²SCAN's lattice, with the valence edge raised as spin–orbit coupling raises r²SCAN's. The code is our DFT code, but for the channel's lattice and spin–orbit shift and the glass's ε∞, which are VASP's.", "check_against_measurements": {"summary": "This method failed its check, against internal photoemission from one group on 12 channels and photoemission from seven groups on silicon. Between channels, a change in the insulator's conduction edge over the channel's valence edge was 0.68 eV off (root mean square), where 0.5 was allowed and predicting no change gives 0.70. A change of insulator was 0.69 eV off for electrons, against 0.64, and 0.87 for holes, against 0.92. Without silica, both were about twice as far off as predicting no change. Against internal photoemission, the conduction edges of insulators other than silica lay 0.5 eV too low on silicon, on average, and 0.5 eV too high on germanium. Barriers for holes were 0.7 eV too high on average, and Al₂O₃'s and HfO₂'s on silicon 0.9 to 2.3 eV too high. Nine of the alloy channels weren't compared, SiGe among them. The channel's gap, which the barrier for electrons subtracts, is unchecked, as are the density, the permittivity and the bonds.", "properties": {}}, "caveats": ["The potential feels no long-range field, and it sets where the ions near the interface end up, and so the interface's dipole. Melting eight pairs again in r²SCAN moved their mean barriers by up to 0.7 eV, and the standard errors leave that out.", "A stack has a gap if r²SCAN gives it over 0.3 eV at its one k-point. The others are averaged in, and the mean is unsound if they are the majority.", "By our own rule, a cell is partly crystallised if its cations' strongest Bragg peak is over half a perfect crystal's. Glassy ones have 0.15 to 0.4 of it, and some lie between.", "The hybrid's gaps of these glasses can miss those of real films by about 2 eV either way. Silica's is 9.9 eV against a measured 8.9 (Afanas'ev and Stesmans, 2000)."], "against_photoemission": "This very pair wasn't compared. In the check's MgO on Si, the insulator's conduction edge over the channel's valence edge is 0.80 eV below one group's measured value, and the barrier for holes is 0.31 eV above what follows from that group's gap of the insulator. This design may miss by another amount.", "this_stack": {"electron_barrier_ev": 1.674, "hole_barrier_ev": 3.165, "r2scan_gap_at_one_k_point_ev": 1.201}, "mean_of_all_stacks": {"electron_barrier_ev": 1.575, "hole_barrier_ev": 3.265, "percent_with_a_gap": 100.0}, "partly_crystallised": false, "strongest_bragg_peak_of_the_cations": 0.244, "mean_atom_of_the_channel_faces": {"bonds_to_insulator_anions": 2.062, "bonds_to_insulator_cations": 0.125, "bonds_along_the_face": 0.0, "share_with_under_four_bonds": 0.0}, "largest_force_left_ev_angstrom": 0.021, "quench_ps": 14.4, "structure_from_learned_potential": {"lattice_angstrom": [[10.99, 0.0, 0.0], [0.0, 10.99, 0.0], [0.0, 0.0, 31.662]], "sites_fractional": [["Si", 0.9797, 0.993, 0.4329], ["Si", 0.2706, 0.2667, 0.4358], ["Si", 0.0366, 0.5189, 0.4417], ["Si", 0.237, 0.7307, 0.4312], ["Si", 0.5248, 0.0278, 0.4378], ["Si", 0.7387, 0.231, 0.435], ["Si", 0.476, 0.4857, 0.4312], ["Si", 0.77, 0.7777, 0.4326], ["Ge", 0.124, 0.3731, 0.3938], ["Si", 0.3809, 0.1277, 0.3934], ["Ge", 0.1236, 0.8769, 0.3927], ["Si", 0.3739, 0.6257, 0.3876], ["Ge", 0.6266, 0.3738, 0.3931], ["Si", 0.8737, 0.1285, 0.3892], ["Ge", 0.6209, 0.8788, 0.3919], ["Si", 0.884, 0.6243, 0.3968], ["Si", 0.0005, 0.2517, 0.3479], ["Ge", 0.2536, 0.0023, 0.3489], ["Si", 0.9991, 0.7488, 0.3486], ["Ge", 0.2479, 0.4972, 0.3461], ["Si", 0.5007, 0.2506, 0.3477], ["Ge", 0.7497, 0.0012, 0.346], ["Si", 0.5006, 0.7513, 0.3471], ["Ge", 0.7554, 0.5033, 0.3499], ["Si", 0.1236, 0.1264, 0.3037], ["Si", 0.3764, 0.3736, 0.3037], ["Si", 0.1236, 0.6264, 0.3037], ["Si", 0.3764, 0.8736, 0.3037], ["Si", 0.6236, 0.1264, 0.3037], ["Si", 0.8764, 0.3736, 0.3037], ["Si", 0.6236, 0.6264, 0.3037], ["Si", 0.8764, 0.8736, 0.3037], ["Si", 0.9986, 0.0014, 0.2613], ["Si", 0.2514, 0.2486, 0.2613], ["Si", 0.9986, 0.5014, 0.2613], ["Si", 0.2514, 0.7486, 0.2613], ["Si", 0.4986, 0.0014, 0.2613], ["Si", 0.7514, 0.2486, 0.2613], ["Si", 0.4986, 0.5014, 0.2613], ["Si", 0.7514, 0.7486, 0.2613], ["Ge", 0.1236, 0.3736, 0.2179], ["Si", 0.3764, 0.1264, 0.2179], ["Ge", 0.1236, 0.8736, 0.2179], ["Si", 0.3764, 0.6264, 0.2179], ["Ge", 0.6236, 0.3736, 0.2179], ["Si", 0.8764, 0.1264, 0.2179], ["Ge", 0.6236, 0.8736, 0.2179], ["Si", 0.8764, 0.6264, 0.2179], ["Si", 0.9986, 0.2486, 0.1736], ["Ge", 0.2514, 0.0014, 0.1736], ["Si", 0.9986, 0.7486, 0.1736], ["Ge", 0.2514, 0.5014, 0.1736], ["Si", 0.4986, 0.2486, 0.1736], ["Ge", 0.7514, 0.0014, 0.1736], ["Si", 0.4986, 0.7486, 0.1736], ["Ge", 0.7514, 0.5014, 0.1736], ["Si", 0.1236, 0.1264, 0.1302], ["Si", 0.3764, 0.3736, 0.1302], ["Si", 0.1236, 0.6264, 0.1302], ["Si", 0.3764, 0.8736, 0.1302], ["Si", 0.6236, 0.1264, 0.1302], ["Si", 0.8764, 0.3736, 0.1302], ["Si", 0.6236, 0.6264, 0.1302], ["Si", 0.8764, 0.8736, 0.1302], ["Si", 0.9935, 0.0015, 0.088], ["Si", 0.2523, 0.2493, 0.0895], ["Si", 0.995, 0.5041, 0.0873], ["Si", 0.2574, 0.7464, 0.0883], ["Si", 0.4926, 0.0057, 0.0883], ["Si", 0.7461, 0.254, 0.085], ["Si", 0.5009, 0.4947, 0.0836], ["Si", 0.753, 0.7493, 0.088], ["Ge", 0.123, 0.3738, 0.0471], ["Si", 0.3949, 0.1545, 0.0461], ["Ge", 0.1267, 0.8733, 0.049], ["Si", 0.3824, 0.6284, 0.0415], ["Ge", 0.6161, 0.3617, 0.0331], ["Si", 0.8696, 0.1271, 0.0433], ["Ge", 0.6161, 0.8681, 0.0476], ["Si", 0.8783, 0.6333, 0.0425], ["Si", 0.0211, 0.2297, 0.0049], ["Ge", 0.2448, 0.0298, 0.0134], ["Si", 0.0292, 0.7357, 0.0023], ["Ge", 0.2357, 0.5146, 0.0014], ["Si", 0.5679, 0.2358, 0.9683], ["Ge", 0.7164, 0.0123, 0.0023], ["Si", 0.5242, 0.7345, 0.9977], ["Ge", 0.7377, 0.5256, 0.9956], ["O", 0.3764, 0.732, 0.8074], ["Mg", 0.634, 0.5775, 0.7221], ["Mg", 0.494, 0.5134, 0.6346], ["O", 0.7573, 0.6891, 0.6973], ["Mg", 0.9455, 0.0623, 0.8595], ["Mg", 0.6781, 0.0666, 0.9071], ["Mg", 0.0985, 0.5669, 0.8309], ["O", 0.2189, 0.7671, 0.8921], ["Mg", 0.1518, 0.8847, 0.9319], ["Mg", 0.608, 0.0876, 0.5211], ["O", 0.8045, 0.2845, 0.4765], ["O", 0.5005, 0.2806, 0.7361], ["O", 0.7853, 0.7572, 0.8912], ["O", 0.4523, 0.2698, 0.9405], ["O", 0.36, 0.617, 0.6201], ["O", 0.0085, 0.4599, 0.4878], ["O", 0.7528, 0.0469, 0.6359], ["O", 0.4615, 0.8492, 0.6435], ["O", 0.9971, 0.2421, 0.7379], ["Mg", 0.1215, 0.3881, 0.6557], ["O", 0.2376, 0.3036, 0.6967], ["O", 0.0047, 0.0449, 0.4799], ["Mg", 0.9688, 0.3205, 0.5941], ["Mg", 0.1538, 0.6009, 0.9163], ["O", 0.7909, 0.008, 0.7553], ["Mg", 0.8039, 0.8494, 0.8354], ["Mg", 0.3244, 0.6423, 0.5138], ["Nb", 0.913, 0.6404, 0.6802], ["O", 0.5289, 0.0422, 0.578], ["Mg", 0.4466, 0.9718, 0.8392], ["Nb", 0.8981, 0.319, 0.8262], ["O", 0.2829, 0.8015, 0.7144], ["Mg", 0.3294, 0.3798, 0.9054], ["O", 0.4932, 0.807, 0.9541], ["O", 0.5032, 0.031, 0.8954], ["O", 0.2513, 0.2183, 0.8877], ["O", 0.2651, 0.9806, 0.8217], ["O", 0.2902, 0.4752, 0.533], ["O", 0.8775, 0.8833, 0.4438], ["Mg", 0.1972, 0.1518, 0.8329], ["O", 0.6071, 0.5596, 0.7924], ["Mg", 0.3747, 0.4041, 0.7229], ["O", 0.68, 0.8431, 0.5982], ["Mg", 0.7463, 0.0806, 0.6991], ["O", 0.3086, 0.7775, 0.4719], ["O", 0.1064, 0.4371, 0.5956], ["O", 0.9906, 0.4846, 0.6871], ["O", 0.773, 0.4658, 0.7409], ["O", 0.0503, 0.2199, 0.5483], ["O", 0.3795, 0.372, 0.4447], ["O", 0.9771, 0.9161, 0.8229], ["Mg", 0.7796, 0.6836, 0.5825], ["O", 0.7949, 0.4932, 0.9442], ["Nb", 0.4612, 0.2041, 0.5916], ["Mg", 0.4584, 0.8836, 0.7101], ["O", 0.5681, 0.0882, 0.9839], ["O", 0.006, 0.4361, 0.8007], ["Mg", 0.7258, 0.8374, 0.7358], ["Mg", 0.4125, 0.3757, 0.5077], ["O", 0.0059, 0.7601, 0.7063], ["O", 0.7537, 0.9623, 0.9511], ["O", 0.7796, 0.0392, 0.5337], ["O", 0.5119, 0.2485, 0.535], ["O", 0.7391, 0.5622, 0.5342], ["O", 0.0135, 0.5868, 0.8828], ["Mg", 0.6834, 0.4396, 0.5785], ["Mg", 0.3382, 0.1352, 0.6842], ["O", 0.0775, 0.9796, 0.7388], ["O", 0.602, 0.8715, 0.8215], ["Mg", 0.5984, 0.4807, 0.8504], ["O", 0.5332, 0.6514, 0.8677], ["O", 0.9888, 0.2761, 0.9583], ["O", 0.0171, 0.1775, 0.8194], ["Mg", 0.1423, 0.1013, 0.5142], ["Mg", 0.1286, 0.1266, 0.6099], ["O", 0.5438, 0.3498, 0.6136], ["O", 0.4834, 0.9929, 0.4855], ["O", 0.2682, 0.4874, 0.9483], ["Mg", 0.8415, 0.4372, 0.51], ["O", 0.129, 0.132, 0.9911], ["Mg", 0.0908, 0.1611, 0.6953], ["Mg", 0.4525, 0.1987, 0.8756], ["Mg", 0.3722, 0.8851, 0.5167], ["Mg", 0.8818, 0.185, 0.524], ["Nb", 0.0975, 0.8439, 0.5729], ["O", 0.7327, 0.2539, 0.6989], ["O", 0.4948, 0.1393, 0.6504], ["Nb", 0.5437, 0.7207, 0.8029], ["O", 0.8215, 0.3338, 0.5617], ["O", 0.4658, 0.7392, 0.5373], ["Mg", 0.8863, 0.8831, 0.9223], ["O", 0.7199, 0.7671, 0.4807], ["O", 0.1819, 0.7058, 0.5502], ["Mg", 0.3494, 0.6676, 0.867], ["Mg", 0.2564, 0.6731, 0.76], ["Mg", 0.2446, 0.9522, 0.7592], ["O", 0.3819, 0.034, 0.7337], ["O", 0.9247, 0.8141, 0.5545], ["Mg", 0.8429, 0.8914, 0.5062], ["Mg", 0.1419, 0.8502, 0.8405], ["O", 0.5029, 0.5307, 0.4796], ["O", 0.0014, 0.8118, 0.9602], ["Mg", 0.8826, 0.3496, 0.7087], ["O", 0.2331, 0.235, 0.4843], ["O", 0.6368, 0.1268, 0.4521], ["Mg", 0.6053, 0.6552, 0.5085], ["O", 0.6276, 0.5927, 0.6064], ["Mg", 0.8492, 0.5871, 0.8931], ["O", 0.4619, 0.3725, 0.8579], ["Mg", 0.1394, 0.3742, 0.5313], ["Mg", 0.3285, 0.413, 0.8175], ["Mg", 0.6208, 0.7364, 0.9145], ["Nb", 0.602, 0.963, 0.6314], ["O", 0.7662, 0.2448, 0.7984], ["O", 0.2109, 0.9512, 0.5413], ["O", 0.5182, 0.1235, 0.8187], ["O", 0.5143, 0.4786, 0.6924], ["Mg", 0.8386, 0.3251, 0.9322], ["O", 0.1229, 0.6308, 0.9841], ["Mg", 0.224, 0.5614, 0.5848], ["Mg", 0.1217, 0.8952, 0.6843], ["O", 0.6246, 0.9457, 0.6931], ["Mg", 0.4168, 0.1695, 0.7722], ["O", 0.9088, 0.6599, 0.624], ["O", 0.1213, 0.7187, 0.7964], ["O", 0.2974, 0.2057, 0.5927], ["O", 0.6293, 0.6433, 0.9765], ["Mg", 0.1196, 0.1626, 0.9265], ["O", 0.786, 0.4684, 0.8461], ["O", 0.1433, 0.6227, 0.4481], ["O", 0.2729, 0.4956, 0.7631], ["Mg", 0.6885, 0.0743, 0.807], ["O", 0.1941, 0.052, 0.6632], ["O", 0.7749, 0.0196, 0.8595], ["O", 0.8136, 0.7423, 0.7841], ["O", 0.0195, 0.9947, 0.5941], ["Mg", 0.139, 0.3476, 0.7584], ["O", 0.8983, 0.2599, 0.8803], ["O", 0.2543, 0.5177, 0.8617], ["Mg", 0.51, 0.7266, 0.5966], ["Mg", 0.3081, 0.7549, 0.6532], ["O", 0.0399, 0.0062, 0.9071], ["O", 0.5547, 0.7522, 0.7435], ["Mg", 0.4476, 0.9783, 0.9488], ["Mg", 0.5732, 0.2954, 0.6767], ["O", 0.1528, 0.807, 0.6283], ["Mg", 0.9887, 0.8149, 0.7696], ["Mg", 0.6681, 0.3223, 0.7532], ["O", 0.2791, 0.9695, 0.9625], ["O", 0.2692, 0.2596, 0.7916], ["Mg", 0.8446, 0.9699, 0.5889], ["Mg", 0.959, 0.0816, 0.7687], ["O", 0.0227, 0.2414, 0.6449], ["Mg", 0.803, 0.5641, 0.791], ["O", 0.6896, 0.232, 0.9384]]}, "structure_after_r2scan": {"lattice_angstrom": [[10.99, 0.0, 0.0], [0.0, 10.99, 0.0], [0.0, 0.0, 31.662]], "sites_fractional": [["Si", 0.9764, 0.9951, 0.4322], ["Si", 0.2703, 0.2664, 0.4343], ["Si", 0.0338, 0.5202, 0.4409], ["Si", 0.2345, 0.7303, 0.4302], ["Si", 0.5236, 0.0277, 0.4369], ["Si", 0.7359, 0.2317, 0.4339], ["Si", 0.4724, 0.4874, 0.4305], ["Si", 0.7695, 0.7791, 0.4316], ["Ge", 0.1202, 0.3722, 0.3939], ["Si", 0.3798, 0.1268, 0.3928], ["Ge", 0.1218, 0.8788, 0.3929], ["Si", 0.3714, 0.6265, 0.3868], ["Ge", 0.6247, 0.3767, 0.393], ["Si", 0.8712, 0.1294, 0.3886], ["Ge", 0.6188, 0.878, 0.3916], ["Si", 0.8829, 0.6253, 0.3967], ["Si", 0.9993, 0.2507, 0.3472], ["Ge", 0.2531, 0.0016, 0.3481], ["Si", 0.999, 0.7494, 0.3483], ["Ge", 0.2465, 0.4956, 0.3459], ["Si", 0.5003, 0.2507, 0.3474], ["Ge", 0.7486, 0.0004, 0.3456], ["Si", 0.4996, 0.7504, 0.3465], ["Ge", 0.7556, 0.504, 0.3492], ["Si", 0.1236, 0.1264, 0.3037], ["Si", 0.3764, 0.3736, 0.3037], ["Si", 0.1236, 0.6264, 0.3037], ["Si", 0.3764, 0.8736, 0.3037], ["Si", 0.6236, 0.1264, 0.3037], ["Si", 0.8764, 0.3736, 0.3037], ["Si", 0.6236, 0.6264, 0.3037], ["Si", 0.8764, 0.8736, 0.3037], ["Si", 0.9986, 0.0014, 0.2613], ["Si", 0.2514, 0.2486, 0.2613], ["Si", 0.9986, 0.5014, 0.2613], ["Si", 0.2514, 0.7486, 0.2613], ["Si", 0.4986, 0.0014, 0.2613], ["Si", 0.7514, 0.2486, 0.2613], ["Si", 0.4986, 0.5014, 0.2613], ["Si", 0.7514, 0.7486, 0.2613], ["Ge", 0.1236, 0.3736, 0.2179], ["Si", 0.3764, 0.1264, 0.2179], ["Ge", 0.1236, 0.8736, 0.2179], ["Si", 0.3764, 0.6264, 0.2179], ["Ge", 0.6236, 0.3736, 0.2179], ["Si", 0.8764, 0.1264, 0.2179], ["Ge", 0.6236, 0.8736, 0.2179], ["Si", 0.8764, 0.6264, 0.2179], ["Si", 0.9986, 0.2486, 0.1736], ["Ge", 0.2514, 0.0014, 0.1736], ["Si", 0.9986, 0.7486, 0.1736], ["Ge", 0.2514, 0.5014, 0.1736], ["Si", 0.4986, 0.2486, 0.1736], ["Ge", 0.7514, 0.0014, 0.1736], ["Si", 0.4986, 0.7486, 0.1736], ["Ge", 0.7514, 0.5014, 0.1736], ["Si", 0.1236, 0.1264, 0.1302], ["Si", 0.3764, 0.3736, 0.1302], ["Si", 0.1236, 0.6264, 0.1302], ["Si", 0.3764, 0.8736, 0.1302], ["Si", 0.6236, 0.1264, 0.1302], ["Si", 0.8764, 0.3736, 0.1302], ["Si", 0.6236, 0.6264, 0.1302], ["Si", 0.8764, 0.8736, 0.1302], ["Si", 0.9948, 0.0002, 0.0881], ["Si", 0.2528, 0.2481, 0.0897], ["Si", 0.9963, 0.5037, 0.0873], ["Si", 0.257, 0.7469, 0.0884], ["Si", 0.4924, 0.0063, 0.0885], ["Si", 0.7467, 0.2532, 0.085], ["Si", 0.5017, 0.494, 0.0834], ["Si", 0.7535, 0.749, 0.088], ["Ge", 0.125, 0.3741, 0.0471], ["Si", 0.3965, 0.1553, 0.0459], ["Ge", 0.1282, 0.8742, 0.0483], ["Si", 0.3836, 0.6295, 0.0417], ["Ge", 0.6177, 0.3611, 0.0327], ["Si", 0.8721, 0.127, 0.0435], ["Ge", 0.6177, 0.8701, 0.0477], ["Si", 0.8807, 0.6345, 0.0423], ["Si", 0.0241, 0.23, 0.005], ["Ge", 0.2475, 0.0304, 0.0134], ["Si", 0.0315, 0.7352, 0.0025], ["Ge", 0.2385, 0.5144, 0.002], ["Si", 0.5724, 0.2369, 0.9682], ["Ge", 0.721, 0.0117, 0.0024], ["Si", 0.5273, 0.7351, 0.9983], ["Ge", 0.742, 0.5254, 0.996], ["O", 0.3771, 0.7276, 0.8072], ["Mg", 0.6316, 0.5735, 0.7222], ["Mg", 0.4906, 0.5091, 0.6347], ["O", 0.7542, 0.6849, 0.697], ["Mg", 0.9482, 0.0571, 0.8589], ["Mg", 0.6815, 0.0651, 0.9073], ["Mg", 0.1024, 0.5637, 0.8307], ["O", 0.2209, 0.7646, 0.8922], ["Mg", 0.1555, 0.8844, 0.9321], ["Mg", 0.6069, 0.0869, 0.5199], ["O", 0.8018, 0.284, 0.4757], ["O", 0.5026, 0.2761, 0.7363], ["O", 0.787, 0.7557, 0.8915], ["O", 0.4557, 0.2685, 0.9403], ["O", 0.3564, 0.6125, 0.6202], ["O", 0.0049, 0.4621, 0.4872], ["O", 0.7538, 0.039, 0.6358], ["O", 0.4599, 0.8467, 0.6425], ["O", 0.9983, 0.239, 0.7371], ["Mg", 0.121, 0.3859, 0.6547], ["O", 0.2389, 0.2994, 0.6957], ["O", 0.0058, 0.0523, 0.4782], ["Mg", 0.9664, 0.3175, 0.5933], ["Mg", 0.1549, 0.5994, 0.9167], ["O", 0.7911, 0.0045, 0.7549], ["Mg", 0.804, 0.8467, 0.8356], ["Mg", 0.3266, 0.638, 0.5119], ["Nb", 0.9099, 0.6369, 0.6802], ["O", 0.5315, 0.0411, 0.5772], ["Mg", 0.449, 0.97, 0.8398], ["Nb", 0.9017, 0.3164, 0.8264], ["O", 0.2822, 0.7965, 0.7137], ["Mg", 0.3323, 0.3777, 0.906], ["O", 0.4964, 0.8071, 0.9545], ["O", 0.5067, 0.029, 0.8957], ["O", 0.2523, 0.2173, 0.8875], ["O", 0.2673, 0.9771, 0.8215], ["O", 0.2863, 0.4733, 0.5321], ["O", 0.8751, 0.8856, 0.4443], ["Mg", 0.1989, 0.148, 0.8329], ["O", 0.6075, 0.5562, 0.7924], ["Mg", 0.3752, 0.3984, 0.7231], ["O", 0.6765, 0.8389, 0.5968], ["Mg", 0.7451, 0.0762, 0.6987], ["O", 0.3079, 0.7757, 0.4708], ["O", 0.103, 0.4369, 0.5945], ["O", 0.9889, 0.4811, 0.6859], ["O", 0.7741, 0.4626, 0.7403], ["O", 0.0492, 0.2203, 0.5469], ["O", 0.3773, 0.3729, 0.4427], ["O", 0.9778, 0.9087, 0.8239], ["Mg", 0.7746, 0.6788, 0.5827], ["O", 0.7963, 0.4939, 0.9439], ["Nb", 0.4608, 0.2005, 0.5909], ["Mg", 0.4575, 0.8787, 0.7096], ["O", 0.5748, 0.0888, 0.9836], ["O", 0.0142, 0.4285, 0.8013], ["Mg", 0.724, 0.8336, 0.7354], ["Mg", 0.3988, 0.3635, 0.5064], ["O", 0.0024, 0.7578, 0.7057], ["O", 0.7596, 0.9627, 0.9512], ["O", 0.7784, 0.0372, 0.5327], ["O", 0.5094, 0.2464, 0.5341], ["O", 0.7346, 0.5602, 0.5336], ["O", 0.0165, 0.5836, 0.8824], ["Mg", 0.6776, 0.4355, 0.5771], ["Mg", 0.3383, 0.1289, 0.6834], ["O", 0.0775, 0.9754, 0.7389], ["O", 0.6024, 0.8687, 0.821], ["Mg", 0.6009, 0.4782, 0.8506], ["O", 0.5363, 0.6494, 0.8678], ["O", 0.9906, 0.2772, 0.9585], ["O", 0.0187, 0.1726, 0.8187], ["Mg", 0.1438, 0.1033, 0.5132], ["Mg", 0.1297, 0.1233, 0.6092], ["O", 0.5422, 0.3455, 0.6134], ["O", 0.4822, 0.9914, 0.4845], ["O", 0.2703, 0.4864, 0.9486], ["Mg", 0.838, 0.4363, 0.5094], ["O", 0.1314, 0.1325, 0.9909], ["Mg", 0.0922, 0.1596, 0.6942], ["Mg", 0.4561, 0.1968, 0.8759], ["Mg", 0.37, 0.8825, 0.5156], ["Mg", 0.8829, 0.1816, 0.5218], ["Nb", 0.0969, 0.8428, 0.5717], ["O", 0.7331, 0.2497, 0.6983], ["O", 0.4946, 0.1342, 0.6497], ["Nb", 0.5443, 0.7174, 0.8028], ["O", 0.8189, 0.3322, 0.5611], ["O", 0.4641, 0.7375, 0.5368], ["Mg", 0.89, 0.8816, 0.922], ["O", 0.7169, 0.7648, 0.4794], ["O", 0.1832, 0.7064, 0.5489], ["Mg", 0.3516, 0.6649, 0.8672], ["Mg", 0.2579, 0.6684, 0.7595], ["Mg", 0.2445, 0.9468, 0.7591], ["O", 0.3809, 0.0292, 0.7333], ["O", 0.9243, 0.8127, 0.5534], ["Mg", 0.835, 0.8859, 0.5064], ["Mg", 0.1436, 0.8456, 0.8404], ["O", 0.4956, 0.5334, 0.4789], ["O", 0.0048, 0.8078, 0.9593], ["Mg", 0.8829, 0.3456, 0.708], ["O", 0.2399, 0.2356, 0.4838], ["O", 0.6351, 0.1267, 0.451], ["Mg", 0.6024, 0.6537, 0.5074], ["O", 0.6236, 0.5881, 0.6062], ["Mg", 0.8523, 0.5868, 0.893], ["O", 0.4647, 0.3702, 0.8578], ["Mg", 0.1327, 0.3784, 0.5312], ["Mg", 0.3304, 0.4087, 0.8177], ["Mg", 0.6232, 0.7332, 0.9152], ["Nb", 0.6009, 0.9594, 0.6307], ["O", 0.7704, 0.2413, 0.7982], ["O", 0.2096, 0.9517, 0.5405], ["O", 0.52, 0.1206, 0.8185], ["O", 0.513, 0.4741, 0.6923], ["Mg", 0.8409, 0.3254, 0.9319], ["O", 0.1248, 0.629, 0.9848], ["Mg", 0.2211, 0.5617, 0.5838], ["Mg", 0.1204, 0.8909, 0.6839], ["O", 0.623, 0.9412, 0.6926], ["Mg", 0.4182, 0.164, 0.7719], ["O", 0.9048, 0.6582, 0.6241], ["O", 0.1229, 0.7153, 0.7957], ["O", 0.297, 0.2023, 0.5919], ["O", 0.6314, 0.6425, 0.9774], ["Mg", 0.1189, 0.1635, 0.9262], ["O", 0.7894, 0.4665, 0.8455], ["O", 0.1416, 0.6223, 0.4477], ["O", 0.2741, 0.4909, 0.7631], ["Mg", 0.6904, 0.0721, 0.807], ["O", 0.1936, 0.0475, 0.6626], ["O", 0.7769, 0.0178, 0.8592], ["O", 0.8118, 0.7393, 0.784], ["O", 0.019, 0.9927, 0.5934], ["Mg", 0.1403, 0.3429, 0.7587], ["O", 0.9042, 0.2585, 0.8805], ["O", 0.2577, 0.5153, 0.8617], ["Mg", 0.5079, 0.723, 0.5958], ["Mg", 0.3064, 0.7528, 0.652], ["O", 0.0427, 0.0056, 0.9071], ["O", 0.5529, 0.7482, 0.7433], ["Mg", 0.4519, 0.9796, 0.9498], ["Mg", 0.5728, 0.2912, 0.6766], ["O", 0.151, 0.8044, 0.6273], ["Mg", 0.9882, 0.8118, 0.7697], ["Mg", 0.6707, 0.3176, 0.753], ["O", 0.2826, 0.9701, 0.9624], ["O", 0.2716, 0.2551, 0.7914], ["Mg", 0.8444, 0.967, 0.5878], ["Mg", 0.959, 0.0804, 0.7676], ["O", 0.0241, 0.2387, 0.6438], ["Mg", 0.8001, 0.5616, 0.7904], ["O", 0.6922, 0.2323, 0.9371]]}, "definitions": "The barrier for holes is the channel's valence edge less the insulator's, and that for electrons is the insulator's conduction edge less the channel's. By our own rule, the glass's valence edge passes over one filled level for every 20 anions, which in oxides usually puts it 0.2 to 0.7 eV under the highest, and with nitrogen can put it further. Its conduction edge passes over up to as many empty levels that are spread over fewer than ten atoms.", "run_times": ["r²SCAN and HSE06 on the channel's crystal in our DFT code (8 atoms): 120 s on 16 vCPUs (Intel Xeon).", "melt, quench and vibrations of the glass with PET-MAD, 6 runs (125 atoms): 2,268 to 2,381 s each on 4 vCPUs (AMD EPYC).", "r²SCAN relaxation of the glass in our DFT code, 6 runs (125 atoms): 158 to 848 s each on 16 vCPUs (Intel Xeon).", "levels of the glass in our DFT code, once with HSE06 and twice with dielectric-dependent PBE0, 6 runs (125 atoms): 310 to 612 s each on 16 vCPUs (AMD EPYC, Intel Xeon).", "melt and quench of the insulator on the channel with PET-MAD, 10 runs (243 atoms): 955 to 2,153 s each on 16 vCPUs (AMD EPYC, Intel Xeon).", "r²SCAN relaxation of the stack in our DFT code, 10 runs (243 atoms): 120 to 474 s each on 16 vCPUs (AMD EPYC, Intel Xeon)."]}